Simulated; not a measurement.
{"formula": "YNiBi", "space_group": "F-43m", "property": "Seebeck coefficient against doping and temperature", "of": {"carriers": "electrons"}, "method": {"name": "Boltzmann equation at a constant relaxation time, on r²SCAN's bands with spin–orbit coupling", "program": "The DFT code and BoltzTraP2 26.3.1", "known_error": "In our tests on 18 doped crystals with gaps under 1 eV in r²SCAN, it missed 76 measured coefficients by 24 μV/K in the median, and nine in ten by under 100."}, "notes": ["BoltzTraP2 interpolated the bands from 180 k-points that symmetry leaves distinct, and misses further points near the edges by about 1 meV.", "Each mass is that of one parabolic band with as many electrons and the same conductivity or Seebeck coefficient. Those are of the electrons alone, and count the undoped crystal's own among them.", "While one sign of carrier conducts, the coefficient depends on how the relaxation time changes with energy, and not on its length. The second set of values has scattering in proportion to the density of states, which in doped crystals missed measurements by more, nearly always falling short, and sometimes had the wrong sign.", "Doping only moves the Fermi level in the static crystal's bands, which is crude at 10²¹ per cm³. Phonon drag and polarons are left out, and whether the crystal can be so doped or so heated isn't calculated.", "The remaining notes are on the crystal's structure and ground state.", "The ground state's two gaps alone don't show whether spin–orbit coupling has inverted the bands.", "Without spin–orbit coupling, the gap in r²SCAN of a compound of Pb, Bi or Po can be far wider than the real one, as it is in PbTe and Bi₂Te₃."], "caution": "Some of these results are doubtful; see the notes after them.", "structure": {"cell": {"a": 6.449}, "sites": [["Y", "4a", 0, 0, 0], ["Ni", "4c", 0.25, 0.25, 0.25], ["Bi", "4b", 0.5, 0.5, 0.5]], "relaxed_in": "r²SCAN", "starting_structure": "a calculated one from the Materials Project"}, "values": {"net_doping_per_cm3": [1e+18, 1e+19, 1e+20, 1e+21], "seebeck_coefficient_microvolt_per_K": {"300 K": [-263, -415, -225, -61], "600 K": [1, -107, -277, -111], "900 K": [-15, -41, -212, -146]}, "seebeck_coefficient_with_scattering_by_density_of_states_microvolt_per_K": {"300 K": [243, -345, -204, -48], "600 K": [188, 158, -182, -90], "900 K": [127, 121, -4, -116]}, "conductivity_over_relaxation_time_1e18_per_ohm_m_s": {"300 K": [0.067, 0.38, 3.9, 44], "600 K": [1.3, 1.3, 4.3, 44], "900 K": [4.4, 4.3, 6.0, 44]}, "undoped_seebeck_coefficient_microvolt_per_K": {"300 K": 85, "600 K": 13, "900 K": -12}, "undoped_seebeck_coefficient_with_scattering_by_density_of_states_microvolt_per_K": {"300 K": 358, "600 K": 190, "900 K": 128}, "undoped_conductivity_over_relaxation_time_1e18_per_ohm_m_s": {"300 K": 0.064, "600 K": 1.3, "900 K": 4.4}, "undoped_carriers_of_each_sign_per_cm3": {"300 K": 5.8e+17, "600 K": 1.2e+19, "900 K": 4.3e+19}, "fermi_level_above_the_conduction_band_bottom_eV": {"300 K": [-0.12, -0.07, 0.0, 0.15], "600 K": [-0.16, -0.15, -0.05, 0.14], "900 K": [-0.19, -0.18, -0.11, 0.12]}, "conductivity_mass_in_electron_masses": {"300 K": [0.76, 0.75, 0.73, 0.64], "600 K": [0.69, 0.69, 0.68, 0.64], "900 K": [0.66, 0.66, 0.66, 0.64]}, "seebeck_mass_in_electron_masses": {"300 K": [2.7, 2.7, 2.6, 2.1], "600 K": [2.3, 2.3, 2.3, 2.0], "900 K": [2.1, 2.1, 2.1, 2.0]}, "highest_power_factor_over_relaxation_time_1e10_W_per_m_K2_s": {"300 K": 23, "600 K": 56, "900 K": 94}, "doping_at_that_power_factor_per_cm3": {"300 K": 3e+20, "600 K": 6e+20, "900 K": 1e+21}, "seebeck_coefficient_at_that_power_factor_microvolt_per_K": {"300 K": -143, "600 K": -146, "900 K": -146}, "gap_of_these_bands_eV": 0.22}, "ground_state": {"method": "r²SCAN", "program": "dft", "energy_above_hull_meV_per_atom": 0, "magnetic_order": "none"}, "notes_on_the_results": {"notes": ["The undoped crystal's own electrons and holes change the coefficient by 10 μV/K or more up to 10¹⁸ per cm³ at 300 K, up to 10²⁰ at 600 K and up to 10²⁰ at 900 K, and the second set's often at heavier doping and lower temperature too. Those values, of which some even have their sign reversed, hang on the gap, and on giving electrons and holes the same relaxation time. HSE06 gives these bands a gap of 0.17 eV.", "The bands have a gap of 0.22 eV, against a gap of 0.31 eV without spin–orbit coupling.", "Within 0.3 eV of their bottom, the conduction bands have minima at X (3 valleys). Valleys with a barrier of under 15 meV between them count as one.", "The undoped values hang on the gap, and the coefficient above all on the assumption that electrons and holes have the same relaxation time. At 900 K the two sets disagree even in its sign, so the bands alone don't settle it.", "The highest power factor is sought among the dopings of 10¹⁷ to 10²¹ per cm³ that give the coefficient the carriers' own sign, and leave the Fermi level within 0.5 eV of the gap. At 900 K it is still rising at one of those limits."]}, "run_times": {"this_property": ["r²SCAN+SOC single point with band energies, 4 runs (3 atoms, 7×7×7 k-mesh): from 12 s (bands at 23 k-points) to 27 s (bands at 83 k-points) on 4 vCPUs (Intel Xeon), summing to 80 s.", "BoltzTraP2, band interpolation and Boltzmann transport (3 atoms, 10 bands, 180 irreducible k-points): 19 s on 4 vCPUs (AMD EPYC).", "BoltzTraP2, band interpolation and search for valleys (3 atoms, 10 bands, 180 irreducible k-points): 13 s on 4 vCPUs (AMD EPYC).", "Together these used 7.5 vCPU-minutes."]}}